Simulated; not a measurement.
{"formula": "TaNbC", "space_group": "P3m1", "property": "surface energy and work function", "of": {"face": "(0 1 -1 1)", "terminations": ["Nb, with C at 0.19 Å beneath it as cut", "Ta, with C at 0.20 Å beneath it as cut"]}, "method": {"name": "r²SCAN on a slab", "program": "dft", "known_error": "In our r²SCAN tests, work functions were 0.2 eV too low on average and up to 0.7 (37 faces of 16 crystals), and five elements' mean surface energies within 21% of measurement; compounds' are untested."}, "notes": ["The surface stress is rough: in our test on one face of a metal, it went from 0.8 to 1.9 N/m with the mesh and the thickness.", "The slab's two sides differ, so its energy and stress are their means, and any pair of numbers is in the order of the terminations.", "The slab is bare and stoichiometric. A learned potential (PET-OMat) chose its cut and starting positions, from which r²SCAN relaxed it, with its middle held. A reconstruction may have been missed, and no other thickness was tried.", "The values leave out spin–orbit coupling."], "structure": {"cell": {"a": 3.121, "c": 4.964}, "sites": [["Ta", "1a", 0, 0, 0], ["Nb", "1b", "1/3", "2/3", 0.4962], ["C", "1c", "2/3", "1/3", 0.7512]], "relaxed_in": "r²SCAN", "starting_structure": "a calculated one from the Alexandria database", "slab": {"atoms": 21, "thickness_A": 16.6, "surface_cell": {"a": 3.12, "b": 5.86, "gamma": 105.4}}}, "values": {"mean_surface_energy_J_per_m2": 2.58, "work_function_eV": [4.39, 4.45], "mean_tensile_surface_stress_averaged_over_directions_N_per_m": 2.9, "outer_atoms_move_out_from_slab_middle_A": [{"Nb": -0.12}, {"Ta": -0.16}]}, "ground_state": {"method": "r²SCAN", "program": "dft", "energy_above_hull_meV_per_atom": 3, "magnetic_order": "none"}, "notes_on_the_results": {"notes": ["The cut breaks 17.0 Ta–Nb (3.05 to 3.08 Å), 11.3 Nb–Nb (3.12 Å), 11.3 Ta–Ta (3.12 Å), 5.7 Nb–C (2.20 Å) and 5.7 Ta–C (2.18 Å) bonds per nm², for the two new faces together."]}, "run_times": {"this_property": ["The learned potential PET-OMat, first guess at the structure, which DFT may not use (3 atoms): 9 s on 4 vCPUs (AMD EPYC).", "The learned potential PET-OMat, screening and relaxations of candidate slabs, 3 runs (at most 112 atoms): from 17 s (1 face) to 1.8 min (12 faces) on 16 vCPUs (Intel Xeon), summing to 2.4 min.", "r²SCAN relaxation in a fixed cell (9 atoms, 144 k-points, cell with vacuum, 4 steps): 20 s on 4 vCPUs (AMD EPYC).", "r²SCAN relaxation in a fixed cell, 2 runs (cell with vacuum, 5 steps): 31 s (18 atoms, 96 k-points) and 49 s (21 atoms, 84 k-points) on 16 vCPUs (AMD EPYC).", "r²SCAN single point, 4 runs: from 17 s (3 atoms, 4,536 k-points) to 73 s (3 atoms, 5,040 k-points) on 4 vCPUs (AMD EPYC), summing to 3.0 min.", "r²SCAN single point, 2 runs (cell with vacuum): 27 s (18 atoms, 198 k-points) and 53 s (21 atoms, 180 k-points) on 16 vCPUs (AMD EPYC).", "Together these used 95 vCPU-minutes.", "These runs were for 3 cuts of its faces together."]}}